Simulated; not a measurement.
{"formula": "ScHfAg", "space_group": "Cmcm", "property": "Bader charges", "method": {"name": "r²SCAN, with Bader's analysis of the density", "program": "our DFT code", "known_error": "In our tests on over 100 crystals, our DFT code's and VASP's mean charges of an element differed by 0.01 e in the median, and by about 0.3 e at most, in perchlorates, where our DFT code's match a calculation with all the electrons."}, "notes": ["A Bader charge is not an oxidation state: in a salt it's usually smaller, and in an alloy it also counts how the atoms share the space.", "Our own script averages the atoms' charges, and gives any maximum of the density on a bond between two like atoms of a non-metal or metalloid to those atoms.", "Electrons between the atoms, as in an electride, count as an atom's unless the density has a maximum there.", "The values leave out spin–orbit coupling."], "values": {"mean_charges_e": {"Sc": 1.41, "Hf": -0.12, "Ag": -1.29}, "mean_basin_volumes_Å3": {"Sc": 12.6, "Hf": 23.9, "Ag": 25.6}}, "structure": {"cell": {"a": 3.223, "b": 15.673, "c": 4.91}, "sites": [["Sc", "4c", 0, 0.0973, 0.25], ["Hf", "4c", 0, 0.7761, 0.25], ["Ag", "4c", 0, 0.4383, 0.25]], "relaxed_in": "r²SCAN", "starting_structure": "a calculated one from the Alexandria database"}, "ground_state": {"method": "r²SCAN", "program": "our DFT code", "energy_above_hull_meV_per_atom": 55, "magnetic_order": "none"}, "run_times": {"this_property": ["Our DFT code, r²SCAN single point with Bader charges (6 atoms, 750 k-points): 63 s on 4 vCPUs (Intel Xeon)."]}}